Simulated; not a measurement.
{"formula": "CaNi4Ge2", "space_group": "P4_2/mnm", "property": "relaxed structure and formation energy", "method": {"name": "r²SCAN", "program": "dft", "known_error": "On alloys and other crystals with few anions or none in our tests, it missed measured formation enthalpies by 0.05 eV per atom and volumes by 1.5% on average. Its competing phases and elements may have used any of our builds. Put on one zero, their energies agreed within 0.13 meV per atom in nine of ten, but about one magnetic run in fifty ended in another state."}, "notes": ["A learned potential took the relaxation's first steps, and DFT finished it. No distortion of lower symmetry was looked for, except any that an order of spins or orbitals brings, so the crystal may be unstable against one.", "The hull is built from a list of measured and predicted phases of these elements, in the same method. Most of those were relaxed by a learned potential and then loosely by DFT, which in a few left the potential's cell as it was.", "In our tests the cohesive energies of 22 transition metals missed by 0.4 eV per atom on average, and a compound carries its elements' errors in proportion.", "The states at the Fermi level are averaged over about 0.1 eV.", "The formation energy is relative to fcc Ca, ferromagnetic fcc Ni and diamond Ge."], "caution": "Some of these results are doubtful; see the notes after them.", "values": {"formation_energy_eV_per_atom": -0.4, "energy_above_hull_meV_per_atom": 15, "cohesive_energy_eV_per_atom": 4.46, "band_gap_eV": 0.0, "states_at_fermi_level_per_eV_per_atom": 0.61, "unenhanced_sommerfeld_coefficient_mJ_per_K2_per_mol_of_atoms": 1.43, "density_g_per_cm3": 7.15, "volume_Å3_per_atom": 13.95, "magnetic_order": "none", "dimensions_of_bonding": 3, "is_polar": false, "nearest_neighbours_Å": {"Ni–Ge": 2.37, "Ca–Ge": 2.84}, "neighbours": {"Ca": "6 Ge (2 at 2.84 and 4 at 2.95 Å) and 12 Ni (8 at 3.18 and 4 at 3.23 Å)", "Ni": "3 Ge (2 at 2.37 and 1 at 2.40 Å), 6 Ni (1 at 2.55, 4 at 2.59 and 1 at 2.69 Å) and 3 Ca (2 at 3.18 and 1 at 3.23 Å)", "Ge": "6 Ni (4 at 2.37 and 2 at 2.40 Å) and 3 Ca (1 at 2.84 and 2 at 2.95 Å)"}, "shortest_distances_of_other_pairs_Å": {"Ca–Ca": 3.7, "Ge–Ge": 3.7}, "lowest_mixture_of_other_formulas": [{"formula": "Ca5Ni17Ge8", "space_group": "Amm2", "share_of_atoms": 0.659, "formation_energy_eV_per_atom": -0.421, "structure_is_from": "the Materials Project"}, {"formula": "CaNi5Ge3", "space_group": "Cmcm", "share_of_atoms": 0.297, "formation_energy_eV_per_atom": -0.425, "structure_is_from": "Alexandria"}, {"formula": "Ni3Ge", "space_group": "Pm-3m", "share_of_atoms": 0.044, "formation_energy_eV_per_atom": -0.244, "structure_is_from": "the Materials Project"}], "energy_above_that_mixture_meV_per_atom": 15}, "structure": {"cell": {"a": 7.262, "c": 3.702}, "sites": [["Ca", "2a", 0, 0, 0], ["Ni", "8i", 0.1546, 0.5835, 0], ["Ge", "4f", 0.2764, 0.2764, 0]], "relaxed_in": "r²SCAN", "before_relaxation": {"source": "a calculated one from the Alexandria database", "space_group": "P4_2/mnm", "cell": {"a": 7.309, "c": 3.767}, "sites": [["Ca", "2a", 0, 0, 0], ["Ni", "8i", 0.1545, 0.5854, 0], ["Ge", "4f", 0.2773, 0.2773, 0]]}}, "notes_on_the_results": {"notes": ["Learned potentials relaxed some other structures of this formula and put them higher, and DFT didn't calculate them, so one may still be lower. The nearest is in space group I4/mcm, and is estimated to lie about 20 meV per atom higher.", "The relaxed crystal is itself among the listed phases, one from Alexandria.", "No lower state came from starting with parallel or opposed spins."]}, "run_times": {"relaxation_and_ground_state": ["The learned potential PET-OMat, first guess at the structure, which DFT may not use (14 atoms): 13 s on 4 vCPUs (AMD EPYC).", "r²SCAN single point, 12 runs (14 atoms): from 13 s (192 k-points, light settings) to 56 s (160 k-points, spin-polarised, light settings) on 4 vCPUs, summing to 6.1 min.", "r²SCAN single point (28 atoms, 96 k-points, spin-polarised, light settings): 14 s on 16 vCPUs (AMD EPYC).", "r²SCAN relaxation, 2 runs (14 atoms): 10 s (180 k-points, 6 steps) and 15 s (448 k-points, 4 steps) on 16 vCPUs (AMD EPYC).", "r²SCAN single point with band energies (14 atoms, 224 k-points, bands at 138 k-points): 14 s on 16 vCPUs (AMD EPYC).", "Together these used 40 vCPU-minutes."]}}